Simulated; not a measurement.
{"material": "amorphous Ge₃₄Sb₃₁Te₃₅", "family": "selector and phase-change alloys", "design": {"base": "Ge", "second": "Te", "second_percent": 35, "third": "Sb", "third_percent": 31, "fourth": null, "fourth_percent": 0}, "nominal_atomic_percent": {"Ge": 34.0, "Sb": 31.0, "Te": 35.0}, "method": "One cell of this glass, which learned potentials quenched from the melt and DFT then relaxed. One cell's values scatter about the glass's. The melts were cooled under a load, which was chosen to bring six trial glasses near their measured densities. So fast a quench leaves more disorder than a real glass has, and the composition may really crystallise or unmix. The cells were relaxed in r²SCAN+rVV10 at one k-point, without spin, first by VASP and then more tightly by our DFT code, which moved this cell's atoms by up to 0.29 Å. The density, the neighbours, the spectrum and HSE06's levels are our DFT code's, of the cells as it left them. The moduli, the formation energy and any dielectric constant are VASP's, of the cells as VASP had left them. A cell counts as relaxed if no force is over 0.15 eV/Å. A learned potential proposes how the ions follow a strain or a field, and directions in which it slides are pinned. That can leave one cell's modulus a fifth too high. The moduli are Voigt's averages, an upper bound. Neighbours are counted within 0.4 Å of the sum of their covalent radii but not across four-membered rings, and their means are over the atoms. The mean bond length averages each kind of bond's median. The formation energy is from the elements' crystals and molecules, whose runs had their own cutoff and k-meshes, with no correction. The electrons' responses are plain r²SCAN's. The spectrum is our DFT code's, of independent electrons on a 2×2×2 mesh, with the empty bands raised by HSE06's shift. Tauc's line is fitted where α is 100,000 to 400,000 per cm. The index is at 1550 nm, from that spectrum alone. The index leaves out the defects' absorption, below the Tauc gap or under 0.25 eV in r²SCAN. A nearly gapless cell's index can be a fifth from the others'. The gap between a cell's HSE06 levels is left out where its gap at Γ in r²SCAN+rVV10 is under 0.25 eV, as such a cell may have a lower state with spin.", "check_against_measurements": {"summary": "Against measurements on chalcogenide films and glasses, this method's mean error, and its root-mean-square error in a change, were: density 3% low and 4% (32 cases, and 1 with no value); Young's modulus 14% low and 20% (32 cases); index 7% high and 11% (18 cases); dielectric constant κ 4% high and 24% (8 cases, and 2 with no value); Tauc gap 22% low and 29% (27 cases). Over amorphous materials of all sorts, they were 1% high and 2% for 50 bond lengths, and 1% high and 13% for 53 coordination numbers. Between like materials the Tauc gap did no better than predicting no change. There were too few cases to judge dielectric constant κ. No formation energy or thermal conductivity was compared. The check didn't have our DFT code's relaxation, spectra and levels, so the errors with those are untested.", "properties": {"density": {"bar": "met", "least_change_taken_as_resolved": "10%"}, "Young's modulus": {"bar": "missed, with an error in a change of 20%, against a bar of 13% and 44% for predicting no change", "least_change_taken_as_resolved": "22%"}, "refractive index": {"bar": "missed, with an error in a change of 11%, against a bar of 3.5% and 22% for predicting no change", "least_change_taken_as_resolved": "13%"}, "mean bond length": {"bar": "missed, with an error in a change of 2.7% among films, against a bar of 2% and 22% for predicting no change", "least_change_taken_as_resolved": "4%"}, "mean coordination number": {"bar": "missed, with an error in a change of 13% (15% among films), against a bar of 10% and 69% for predicting no change", "least_change_taken_as_resolved": "17%"}}, "failed": {"Tauc gap, between like materials": "an error in a change of 29%, against a bar of 9% and 24% for predicting no change"}}, "atoms_in_the_cell": {"Ge": 35, "Sb": 32, "Te": 36}, "density_g_per_cm3": 5.556, "youngs_modulus_gpa": null, "mean_coordination": 3.01, "mean_bond_length_angstrom": 2.708, "formation_energy_ev_per_atom": 0.093, "refractive_index": 4.627, "tauc_gap_ev": 0.449, "bulk_modulus_gpa": null, "shear_modulus_gpa": null, "hse06_gap_between_levels_at_gamma_ev": null, "failures": ["It gave no response to a field. As VASP had left it, its gap in r²SCAN is under 0.25 eV, which is too narrow for a finite field."], "structure_from_the_learned_potential": {"cubic_cell_side_angstrom": 14.775, "positions_angstrom": {"Ge": [[5.678, 4.483, 9.392], [6.557, 3.764, 0.706], [0.395, 13.977, 8.887], [6.495, 6.505, 3.009], [13.618, 13.319, 0.058], [11.811, 4.369, 12.235], [2.537, 7.683, 3.533], [7.071, 11.995, 7.161], [2.903, 6.392, 9.437], [11.544, 4.63, 8.054], [13.813, 0.066, 1.987], [4.168, 6.356, 2.242], [14.099, 6.196, 4.752], [3.642, 6.797, 14.708], [3.54, 12.786, 1.197], [10.552, 11.685, 14.184], [9.938, 5.771, 12.961], [5.922, 3.089, 13.182], [7.372, 3.489, 7.68], [4.042, 11.712, 4.906], [11.502, 13.945, 13.711], [9.204, 9.56, 13.685], [5.044, 6.433, 6.131], [5.903, 4.162, 5.746], [13.643, 5.804, 11.569], [10.228, 6.555, 4.977], [1.87, 4.103, 4.717], [9.056, 2.688, 5.881], [13.959, 14.053, 4.299], [11.476, 3.157, 6.037], [13.207, 1.318, 5.608], [0.496, 13.087, 12.958], [11.979, 11.292, 11.248], [3.155, 10.076, 3.273], [2.617, 6.425, 5.623]], "Sb": [[6.121, 13.133, 10.914], [10.001, 13.638, 3.276], [4.826, 10.514, 7.187], [12.13, 2.897, 10.017], [13.636, 6.283, 7.825], [0.339, 0.44, 11.293], [10.282, 8.417, 2.85], [1.88, 13.504, 4.958], [6.275, 14.117, 14.647], [3.962, 3.744, 1.9], [11.817, 6.629, 1.233], [4.17, 1.122, 13.632], [9.041, 0.075, 6.03], [0.822, 4.035, 2.097], [2.743, 9.297, 14.18], [8.137, 5.985, 11.009], [0.576, 11.274, 8.753], [8.918, 0.502, 8.931], [2.493, 0.086, 7.49], [11.411, 1.242, 2.393], [6.396, 10.698, 12.494], [4.237, 8.974, 11.686], [1.993, 4.8, 13.957], [6.235, 14.277, 5.936], [5.717, 6.869, 12.997], [9.304, 4.97, 0.665], [12.195, 12.028, 4.285], [10.448, 1.555, 14.509], [4.116, 2.59, 4.518], [8.451, 12.453, 9.382], [4.308, 4.694, 11.832], [10.939, 12.454, 6.893]], "Te": [[11.976, 14.014, 11.167], [8.068, 7.566, 1.174], [11.96, 4.671, 3.872], [3.179, 1.147, 10.984], [12.742, 10.956, 0.726], [1.3, 1.254, 1.552], [0.508, 7.008, 13.156], [12.668, 7.683, 10.078], [0.012, 4.03, 10.023], [12.456, 8.108, 5.842], [3.396, 4.016, 8.102], [3.564, 12.416, 8.892], [14.618, 10.828, 11.863], [7.926, 4.305, 3.99], [12.87, 0.076, 7.897], [8.151, 3.163, 11.736], [8.149, 14.264, 12.572], [1.277, 11.48, 2.124], [6.079, 12.653, 3.588], [6.435, 8.296, 4.916], [12.443, 10.684, 8.59], [6.212, 1.176, 8.751], [8.797, 12.041, 1.322], [8.506, 9.38, 11.094], [12.909, 2.908, 14.063], [5.477, 7.139, 8.642], [0.564, 2.596, 6.515], [0.169, 7.346, 2.436], [9.24, 5.877, 8.192], [0.672, 11.125, 5.856], [11.441, 7.978, 13.467], [8.911, 10.716, 5.82], [7.193, 1.354, 1.64], [4.83, 10.252, 1.162], [1.71, 7.948, 7.512], [3.031, 12.658, 13.307]]}}, "structure_relaxed_by_dft": {"cubic_cell_side_angstrom": 14.883, "positions_angstrom": {"Ge": [[5.744, 4.53, 9.372], [6.427, 3.883, 0.715], [0.409, 14.083, 8.932], [6.461, 6.459, 3.045], [13.763, 13.361, 0.069], [11.877, 4.456, 12.363], [2.509, 7.678, 3.554], [7.096, 12.063, 7.227], [2.979, 6.518, 9.455], [11.515, 4.665, 8.141], [13.96, 14.768, 2.073], [4.158, 6.544, 2.159], [14.202, 6.35, 4.894], [3.632, 6.974, 14.726], [3.522, 12.814, 1.309], [10.634, 11.795, 14.342], [10.049, 5.971, 12.976], [5.912, 3.275, 13.235], [7.399, 3.478, 7.664], [4.086, 11.7, 4.956], [11.658, 14.018, 13.816], [9.359, 9.599, 13.796], [5.12, 6.432, 6.085], [6.029, 4.166, 5.661], [13.734, 5.821, 11.592], [10.297, 6.56, 4.997], [1.969, 4.028, 4.868], [9.196, 2.715, 5.968], [14.081, 14.05, 4.437], [11.6, 3.169, 6.151], [13.359, 1.326, 5.641], [0.534, 13.145, 13.067], [12.087, 11.349, 11.387], [3.162, 10.067, 3.327], [2.672, 6.4, 5.643]], "Sb": [[6.231, 13.265, 11.013], [10.125, 13.719, 3.298], [4.877, 10.533, 7.247], [12.031, 2.934, 10.137], [13.576, 6.347, 7.929], [0.416, 0.39, 11.393], [10.303, 8.388, 2.868], [1.964, 13.469, 5.03], [6.177, 14.433, 14.669], [3.832, 3.944, 1.945], [11.762, 6.555, 1.201], [4.149, 1.348, 13.637], [9.084, 0.087, 6.116], [0.889, 3.889, 2.305], [2.754, 9.522, 14.219], [8.157, 6.068, 11.081], [0.606, 11.352, 8.799], [8.974, 0.475, 9.0], [2.552, 14.873, 7.497], [11.605, 1.162, 2.403], [6.586, 10.88, 12.628], [4.401, 9.203, 11.821], [2.195, 4.904, 13.764], [6.294, 14.32, 5.971], [5.818, 7.089, 13.173], [9.245, 5.185, 0.516], [12.274, 12.046, 4.257], [10.533, 1.432, 14.669], [4.215, 2.605, 4.448], [8.501, 12.557, 9.438], [4.446, 5.001, 11.843], [11.064, 12.524, 6.866]], "Te": [[12.064, 14.044, 11.273], [7.991, 7.699, 1.198], [12.12, 4.693, 3.991], [3.231, 0.909, 11.013], [12.804, 11.033, 0.788], [1.297, 1.167, 1.603], [0.714, 7.066, 12.851], [12.704, 7.761, 10.2], [14.708, 3.91, 10.068], [12.432, 8.161, 5.955], [3.35, 4.062, 8.297], [3.613, 12.444, 8.941], [14.738, 10.888, 11.959], [8.135, 4.156, 4.007], [13.014, 0.197, 8.005], [8.209, 3.245, 11.903], [8.176, 14.526, 12.688], [1.27, 11.419, 2.126], [6.15, 12.626, 3.659], [6.395, 8.382, 4.899], [12.538, 10.807, 8.656], [6.289, 1.21, 8.751], [8.824, 12.263, 1.29], [8.646, 9.49, 11.231], [12.891, 2.936, 14.218], [5.55, 7.138, 8.611], [0.645, 2.518, 6.628], [0.113, 7.481, 2.555], [9.265, 5.984, 8.355], [0.575, 11.173, 5.918], [11.645, 8.079, 13.624], [9.004, 10.774, 5.932], [7.099, 1.47, 1.629], [4.827, 10.282, 1.201], [1.765, 7.982, 7.476], [3.04, 12.705, 13.513]]}}, "structure_as_vasp_had_left_it": {"cubic_cell_side_angstrom": 14.872, "positions_angstrom": {"Ge": [[5.739, 4.543, 9.423], [6.467, 3.85, 0.718], [0.391, 14.079, 8.946], [6.498, 6.621, 3.037], [13.755, 13.304, 0.061], [11.883, 4.446, 12.338], [2.521, 7.682, 3.629], [7.094, 12.07, 7.227], [2.987, 6.563, 9.539], [11.575, 4.624, 8.079], [13.94, 14.817, 1.983], [4.168, 6.476, 2.26], [14.235, 6.28, 4.841], [3.63, 6.948, 14.82], [3.565, 12.84, 1.278], [10.638, 11.748, 14.324], [10.059, 5.971, 12.954], [5.923, 3.245, 13.231], [7.428, 3.532, 7.721], [4.06, 11.688, 4.932], [11.661, 13.96, 13.783], [9.329, 9.605, 13.723], [5.044, 6.492, 6.161], [5.988, 4.234, 5.764], [13.766, 5.797, 11.607], [10.325, 6.55, 4.987], [1.906, 4.098, 4.811], [9.079, 2.753, 5.865], [14.044, 14.125, 4.344], [11.506, 3.141, 6.057], [13.333, 1.314, 5.654], [0.544, 13.114, 13.054], [12.087, 11.264, 11.361], [3.174, 10.06, 3.289], [2.586, 6.457, 5.77]], "Sb": [[6.171, 13.246, 10.989], [10.153, 13.695, 3.293], [4.836, 10.577, 7.27], [12.052, 2.911, 10.11], [13.678, 6.279, 7.894], [0.393, 0.394, 11.412], [10.349, 8.407, 2.854], [1.836, 13.456, 5.016], [6.188, 14.379, 14.704], [3.949, 3.858, 2.038], [11.798, 6.579, 1.168], [4.177, 1.315, 13.642], [9.062, 0.111, 6.061], [0.957, 3.89, 2.101], [2.748, 9.509, 14.244], [8.153, 6.014, 11.074], [0.624, 11.332, 8.809], [8.958, 0.51, 8.958], [2.458, 0.077, 7.443], [11.581, 1.181, 2.342], [6.529, 10.807, 12.549], [4.313, 9.126, 11.796], [2.139, 4.86, 13.964], [6.263, 14.337, 6.008], [5.737, 7.001, 13.15], [9.256, 5.202, 0.521], [12.307, 12.058, 4.368], [10.505, 1.388, 14.587], [4.178, 2.612, 4.599], [8.494, 12.571, 9.444], [4.35, 4.889, 11.855], [11.022, 12.554, 6.94]], "Te": [[12.042, 13.96, 11.233], [8.022, 7.765, 1.159], [12.128, 4.656, 3.923], [3.208, 0.886, 11.015], [12.817, 10.973, 0.783], [1.318, 1.122, 1.406], [0.675, 7.029, 12.988], [12.781, 7.715, 10.156], [14.749, 3.89, 10.066], [12.507, 8.128, 5.917], [3.357, 4.132, 8.251], [3.592, 12.511, 8.928], [14.757, 10.844, 11.941], [7.977, 4.395, 3.945], [12.973, 0.181, 8.002], [8.235, 3.197, 11.904], [8.164, 14.403, 12.693], [1.29, 11.456, 2.122], [6.112, 12.661, 3.658], [6.34, 8.435, 4.932], [12.551, 10.768, 8.642], [6.258, 1.213, 8.755], [8.843, 12.204, 1.308], [8.616, 9.442, 11.149], [12.887, 2.898, 14.179], [5.563, 7.194, 8.67], [0.61, 2.554, 6.607], [0.188, 7.378, 2.489], [9.353, 5.985, 8.347], [0.549, 11.126, 5.918], [11.634, 8.099, 13.567], [8.992, 10.808, 5.881], [7.178, 1.443, 1.635], [4.863, 10.3, 1.18], [1.742, 8.096, 7.635], [3.056, 12.645, 13.467]]}}, "notes_on_the_results": {"why_null": "Values of hse06_gap_between_levels_at_gamma_ev that aren't known to be sound are left out. Values of youngs_modulus_gpa, bulk_modulus_gpa and shear_modulus_gpa that aren't known to be sound are left out."}, "run_times": ["melt and quench on a learned NEP in LAMMPS, and an anneal on PET-MAD-S 1.6, 6 runs (97 to 103 atoms): 1,307 to 1,435 s each on 4 vCPUs (AMD EPYC).", "r²SCAN+rVV10 relaxation in our DFT code, 6 runs (97 to 103 atoms): 100 to 261 s each on 8 vCPUs (AMD EPYC).", "r²SCAN optical spectrum and HSE06 levels in our DFT code, 6 runs (97 to 103 atoms): 104 to 193 s each on 16 vCPUs (AMD EPYC)."]}